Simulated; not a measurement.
{"fragment": "Ru(C2H5)Cp(CO)2", "formula": "RuC9H10O2", "covered_by": "CO*, 12 in the cell, or 7.5 a nm²", "abbreviations": {"Cp": "cyclopentadienyl, C5H5"}, "face": "Ru(0001)", "about": "Part of a network of reactions for the thermal atomic layer deposition of Ru on itself. The slab was cut from the crystal at rev-vdW-DF2's lattice (a = 2.711, c = 4.276 Å), and is 6.4 Å thick, with its lowest 50% of atoms held. In rev-vdW-DF2's tests of this slab with Cl, CO and an adatom, a finer k-mesh than the energies' moved an energy of adsorption by up to 0.01 eV (0.5%), a wider cell (where the site was the same) by 0.01 eV (0.6%), and more held layers by 0.07 eV (3.3%), where the percentages are of those energies' mean size.", "method": "Plane-wave PAW DFT in our DFT code. rev-vdW-DF2 made the structures and vibrations, from starts that learned potentials proposed, and r²SCAN+rVV10, optB88-vdW and RPBE are single points on those structures. optB88-vdW is close kin to rev-vdW-DF2, so their agreement shows little. RPBE has no dispersion, so it binds large fragments too weakly, to the slab and to each other. A star marks what is adsorbed. Energies are electronic, with no zero-point energy unless they say so. PET-MAD ran with D3 dispersion. The slab is Ru100, with its lowest 50 atoms held, in a cell of 1.59 nm² by 27.5 Å, with a dipole correction. Its k-mesh is 2×2 shifted for structures and 3×3 shifted for energies, which are extrapolated from a Gaussian smearing of 0.2 eV. Each energy had a search for lower electronic states. rev-vdW-DF2's also tested for a magnet, and the other methods have spin only where it found one. In a bond or a structure the slab's atoms are marked (s) and the layer's (l), and z is from the slab's highest atom under the layer alone. Atoms count as bonded within 1.22 times the sum of their covalent radii plus 0.1 Å, and hollows of different stacking aren't told apart. Wavenumbers are with the slab held still, so by the reduced mass the stretch of a bond to one of its atoms is too low, by up to about half where that atom is much the lighter. The layer is held still too, so the stretch of a heavy atom's bond to one of its light atoms can be several times too low. The layer's copies are spectators, and whatever the equation names is added to them. Every structure has that same count, which stay whole on the slab but are arranged anew, and its energy is taken against the layer alone, as its own search arranged it, which needn't be the lowest way. What is added can squeeze the spectators into the rest of a small cell, which can cost more than on a wide face at this coverage. Only a metal atom that is added, bare or in a complex, may bond to spectators, and not if one of its ligands is their like. Any other bond to one counts as another species, and so as another step. Whether such a layer would form, or last at a process's temperature, isn't tested here.", "the_layer_alone_in_rev-vdW-DF2": {"copies_by_their_bonds": {"C to 1 Ru": 9, "C to 3 Ru": 3}}, "known_errors": ["Against 9 binding energies of H, O and small molecules on Ru, Rh and Ir, derived from measurements, the mean absolute error was 0.33 eV (29% of the mean size) in rev-vdW-DF2, 0.49 (43%) in r²SCAN+rVV10, 0.33 (29%) in optB88-vdW and 0.29 (25%) in RPBE. In rev-vdW-DF2, all of them were too strong. RPBE's error is mostly that of NH₃ and two alkanes, which it binds too weakly or not at all. In rev-vdW-DF2, 7 differences between them of over 0.2 eV (0.61 on average) were 25% off, and 100% had the right sign. So rev-vdW-DF2 missed our pass mark (0.2 eV and 25%, with differences under 50% off and 85% right in sign). Trends between faces are barely tested. No measured case had a halogen, a precursor or a large ligand, or was on Mo or a compound.", "In all 26 whole reactions that were checked against tabulated enthalpies (of metal halides, carbonyls and RuO₄), all four methods put the way from the gaseous precursor to the film too far uphill, by a mean 1.6 to 1.9 eV a molecule (47% to 57% of the mean size). Their spread doesn't show this error, and how it's shared among the steps is unknown.", "That check is of clean faces. Among spectators only two values were checked, water's binding among O on Ru and CO's barrier to burning among O on Rh (with 0.44 of a layer, against the measured 0.5), and the mean absolute error was 0.18 eV (20% of the mean size) in rev-vdW-DF2, 0.33 (37%) in r²SCAN+rVV10, 0.18 (21%) in optB88-vdW and 0.27 (30%) in RPBE. These are too few for a pass.", "A lower arrangement may exist. A fragment that is no step's reactant has seldom had such a start.", "Of 161 random states and tops on covered faces, a search twice as long from another seed found one lower by over 0.1 eV for 29 (18%), by 1.12 eV at most, and only a higher one for 25. It found one for 1 of the 2 that had none.", "In 14 random cases with no spin in the narrower cells, VASP's r²SCAN+rVV10 gave the saddles' heights over their two ends within 0.008 eV of this program's on average (1.0% of their mean size), and 0.04 eV at worst."], "search": "The learned potential PET-MAD relaxed 56 starts, and then 32 changes to the lowest. The starts brought the free molecule down onto the layer or into a hole in it, or took its poses from the clean face, so a lower form may lie behind a barrier. Another learned potential relaxed the lowest again. DFT relaxed 5 of the proposed structures.", "reaction": "Ru(C2H5)Cp(CO)2(g) → Ru(C2H5)Cp(CO)2*", "its_energy_eV": {"covered": {"rev-vdW-DF2": -2.5, "r²SCAN+rVV10": -2.93, "optB88-vdW": -2.29, "RPBE": 1.55, "range": "4.48 eV, 193% of their mean size (0.64 eV without RPBE)", "signs": "differ, but only by RPBE's"}, "clean": {"rev-vdW-DF2": -2.81, "r²SCAN+rVV10": -3.31, "optB88-vdW": -2.64, "RPBE": -0.34}}, "rise_from_the_clean_face_eV": {"rev-vdW-DF2": 0.31, "r²SCAN+rVV10": 0.39, "optB88-vdW": 0.35, "RPBE": 1.9, "range": "1.59 eV, 216% of their mean size (0.08 eV without RPBE)", "signs": "agree"}, "entrance": "PET-MAD pressed the molecule through the layer onto the slab and lifted it off in several ways, and DFT relaxed only the highest point of the lowest one or two, with the height of its centre held and springs that keep its bonds from stretching far, which can raise it. A point whose layer then moved by over 0.8 Å is passed over, so the easiest way in may be lower. It lay 4.8 Å from the slab, and at -0.03 eV against the free molecule in rev-vdW-DF2. So no clear barrier over the gas was seen, but the potential may hide one further in. The layer moved by up to 0.5 Å in that relaxation, so a point further in may lie higher.", "in_rev-vdW-DF2": {"bonded": "Ru to 2 Ru; C to 2 Ru; O to 1 Ru (×2); C to 3 Ru", "bonded_on_the_clean_face": "Ru to 3 Ru; C to 3 Ru (×2); O to 1 Ru (×2)", "bonds_to_the_slab_Å": {"Ru1–Ru(s)": [2.76, 2.83], "C19–Ru(s)": [2.01, 2.46], "O20–Ru(s)": [2.24], "C21–Ru(s)": [2.09, 2.11, 2.46], "O22–Ru(s)": [2.17]}, "own_bonds_Å": {"Ru1–C2": 2.24, "C2–C5": 1.51, "Ru1–C9": 2.27, "Ru1–C11": 2.28, "C9–C11": 1.42, "Ru1–C13": 2.27, "C11–C13": 1.43, "Ru1–C15": 2.26, "C13–C15": 1.43, "Ru1–C17": 2.25, "C9–C17": 1.43, "C15–C17": 1.43, "Ru1–C19": 1.99, "C19–O20": 1.23, "Ru1–C21": 2.1, "C21–O22": 1.27}, "bader_charge_e": -0.45, "bader_charges_e": {"Ru1": 0.69, "C2": -0.13, "C5": 0.03, "C9": -0.06, "C11": -0.08, "C13": -0.07, "C15": -0.08, "C17": -0.08, "C19": 0.54, "O20": -1.08, "C21": 0.34, "O22": -1.04}, "work_function_eV": {"the_layer_alone": 6.45, "with_it": 5.56}, "wavenumbers_cm-1": "56 77 83 96 104 117 143 161 170 208 224 250 273 297 302 321 323 342 345 357 390 419 427 481 558 561 580 664 804 809 819 851 861 894 906 931 943 998 1007 1009 1050 1061 1113 1115 1194 1248 1310 1341 1354 1364 1395 1407 1415 1431 1439 1514 2818 2928 2986 2987 3024 3147 3153 3165 3170 3184", "to_the_nearest_spectators_Å": ["H6–O(l) 2.54", "H16–O(l) 2.55", "H7–O(l) 2.71"], "structure_Å": "Ru1 0.00 0.00 2.40; C2 1.30 -1.69 3.07; H3 0.63 -2.37 3.62; H4 1.58 -2.20 2.13; C5 2.55 -1.32 3.84; H6 3.23 -0.68 3.26; H7 3.10 -2.24 4.10; H8 2.35 -0.80 4.79; C9 -0.24 -0.01 4.66; H10 0.20 -0.76 5.30; C11 -1.54 -0.08 4.08; H12 -2.25 -0.90 4.18; C13 -1.74 1.12 3.33; H14 -2.65 1.38 2.80; C15 -0.57 1.93 3.44; H16 -0.42 2.92 3.03; C17 0.37 1.22 4.25; H18 1.37 1.56 4.52; C19 1.65 0.85 1.68; O20 2.45 1.70 2.05; C21 -1.08 -1.52 1.42; O22 -2.04 -2.18 1.92; Ru(s) -1.38 -0.08 -0.06; Ru(s) 1.31 -0.16 -0.02; Ru(s) 2.65 2.19 -0.13; Ru(s) -2.74 -2.51 -0.10; Ru(s) 0.03 -2.51 -0.08; O(l) 5.32 0.55 2.54; O(l) -0.13 5.42 2.58; O(l) 3.81 -4.61 3.00"}, "run_times": ["a search for a fragment's layers with the learned potential PET-MAD (162 atoms): 6,387 s on 16 vCPUs (Intel Xeon).", "anneals by molecular dynamics, and relaxations with a learned potential, and not DFT (124 atoms): 108 s on one shared H100.", "relaxations with a learned potential, and not DFT, 2 runs (124 to 146 atoms): 2 to 5 s each on one shared H100.", "rev-vdW-DF2 relaxation of a slab in our DFT code, 9 runs (124 to 146 atoms): 232 to 2,173 s each on 16 vCPUs (AMD EPYC, Intel Xeon).", "rev-vdW-DF2 single point on a slab in our DFT code, with a search for lower electronic states, 4 runs (124 atoms): 91 to 3,045 s each on 16 vCPUs (AMD EPYC, Intel Xeon).", "a search for a fragment's poses with the learned potential PET-MAD (122 atoms): 853 s on 16 vCPUs (AMD EPYC).", "a search for a fragment's poses among spectators with the learned potential PET-MAD (146 atoms): 2,066 s on 16 vCPUs (Intel Xeon).", "r²SCAN+rVV10 single point on a slab in our DFT code, with a search for lower electronic states, 4 runs (124 to 146 atoms): 465 to 1,275 s each on 16 vCPUs (AMD EPYC, Intel Xeon).", "optB88-vdW single point on a slab in our DFT code, with a search for lower electronic states, 4 runs (124 to 146 atoms): 197 to 284 s each on 16 vCPUs (AMD EPYC, Intel Xeon).", "RPBE single point on a slab in our DFT code, with a search for lower electronic states, 4 runs (124 to 146 atoms): 110 to 228 s each on 16 vCPUs (AMD EPYC, Intel Xeon).", "a run of our DFT code that needed more memory, 4 runs (124 to 146 atoms): 438 to 1,466 s each on 16 vCPUs (AMD EPYC, Intel Xeon).", "rev-vdW-DF2 single point on a slab in our DFT code, with a search for lower electronic states, 4 runs (124 to 146 atoms): 513 to 1,026 s each on 32 vCPUs (AMD EPYC).", "rev-vdW-DF2 force constants of an adsorbate by finite differences in our DFT code, 4 runs (146 atoms): 1,401 to 2,455 s each on 16 vCPUs (AMD EPYC, Intel Xeon).", "rev-vdW-DF2 relaxation with a molecule's height held in our DFT code, with the learned potential PET-MAD choosing the steps, 2 runs (146 atoms): 761 to 917 s each on 16 vCPUs (AMD EPYC)."]}